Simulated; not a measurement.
{"formula": "Li2IrO4", "space_group": "C2/m", "property": "relaxed structure and formation energy", "method": {"name": "r²SCAN", "program": "Our DFT code, and our DFT code for spin–orbit coupling, in r²SCAN's locally collinear form", "known_error": "On oxides and halides in our tests, it missed measured formation enthalpies by 0.07 eV per atom and volumes by 1% on average. Its competing phases and elements may have used any of our builds. Put on one zero, their energies agreed within 0.13 meV per atom in nine of ten, but about one magnetic run in fifty ended in another state."}, "notes": ["A learned potential took the relaxation's first steps, and DFT finished it. No distortion of lower symmetry was looked for, except any that an order of spins or orbitals brings, so the crystal may be unstable against one.", "The values with spin–orbit coupling rest on a further run, with no atom moved and the spins started along c. All the others leave it out. In our tests on six compounds, our DFT code and VASP differed by 0.01 eV per atom on average in the coupling's effect on the formation energy.", "The hull is built from a list of measured and predicted phases of these elements, in the same method. Most of those were relaxed by a learned potential and then loosely by DFT, which in a few left the potential's cell as it was.", "In our tests the cohesive energies of 22 transition metals missed by 0.4 eV per atom on average, and a compound carries its elements' errors in proportion.", "A label such as O1 counts that element's sites, in the structure's order.", "The formation energy is relative to bcc Li, fcc Ir and O₂ molecules.", "Our list of phases has no other structure of this formula, so none was compared.", "Its two gaps alone don't show whether spin–orbit coupling has inverted the bands.", "Without a U, r²SCAN can turn an insulating oxide or halide with moments into a metal.", "The magnetic orders were compared without spin–orbit coupling, which is strong on Ir, and can change which is lowest.", "r²SCAN can give a metal moments that are too large, or that the real one lacks, and can choose the wrong order."], "caution": "Some of these results are doubtful; see the notes after them.", "values": {"formation_energy_eV_per_atom": -1.36, "energy_above_hull_meV_per_atom": 57, "cohesive_energy_eV_per_atom": 4.45, "band_gap_eV": 0.0, "states_at_fermi_level_per_eV_per_atom": 0.21, "unenhanced_sommerfeld_coefficient_mJ_per_K2_per_mol_of_atoms": 0.49, "density_g_per_cm3": 5.8, "volume_Å3_per_atom": 11.04, "magnetic_order": "antiferromagnetic", "kind_of_order_is_decided_in_this_method": false, "net_moment_μB_per_formula_unit": 0.0, "formation_energy_with_spin_orbit_eV_per_atom": -1.382, "band_gap_with_spin_orbit_eV": 0.18, "dimensions_of_bonding": 3, "is_polar": false, "nearest_neighbours_Å": {"Ir–O": 1.84, "Li–O": 1.89}, "neighbours": {"Li": "4 O (1 at 1.89, 2 at 1.94 and 1 at 1.97 Å) [LiO₄ tetrahedron, angles 94 to 126°]", "Ir": "6 O (2 at 1.84 and 4 at 1.98 Å) [IrO₆ octahedron, angles 77 to 103°]", "O1": "1 Ir at 1.84 Å and 3 Li (2 at 1.94 and 1 at 1.97 Å)", "O2": "1 Li at 1.89 Å and 2 Ir at 1.98 Å"}, "shortest_distances_of_other_pairs_Å": {"Li–Li": 2.67, "Ir–Ir": 3.1, "Li–Ir": 3.24}, "lowest_mixture_of_other_formulas": [{"formula": "Li4IrO5", "space_group": "P-1", "share_of_atoms": 0.649, "formation_energy_eV_per_atom": -1.69, "structure_is_by_analogy": true}, {"formula": "LiIr3O8", "space_group": "P2_1/c", "share_of_atoms": 0.312, "formation_energy_eV_per_atom": -1.024, "structure_is_by_analogy": true}, {"formula": "O2", "space_group": "C2/m", "share_of_atoms": 0.039, "formation_energy_eV_per_atom": -0.028, "structure_is_from": "the Materials Project"}], "energy_above_that_mixture_meV_per_atom": 57}, "structure": {"cell": {"a": 10.768, "b": 3.097, "c": 4.873, "beta": 107.99}, "sites": [["Li", "4i", 0.3335, 0, 0.4198], ["Ir", "2a", 0, 0, 0], ["O", "4i", 0.1418, 0, 0.3289], ["O", "4i", 0.4271, 0, 0.1498]], "relaxed_in": "r²SCAN", "before_relaxation": {"source": "a calculated one from the Open Quantum Materials Database", "space_group": "C2/m", "cell": {"a": 10.773, "b": 3.112, "c": 4.889, "beta": 107.89}, "sites": [["Li", "4i", 0.335, 0, 0.4221], ["Ir", "2a", 0, 0, 0], ["O", "4i", 0.1448, 0, 0.3272], ["O", "4i", 0.4278, 0, 0.1548]]}}, "notes_on_the_results": {"notes": ["The states at the Fermi level are averaged over about 0.1 eV. Its bands overlap so little that this average may be what gives it most of them, so they and the Sommerfeld coefficient are only rough.", "Through its 4 O, Li shares edges with 2 Li, and corners with 2 Li (Li–O–Li 106°) and 5 Ir. Through its 6 O, Ir shares edges with 2 Ir, and corners with 10 Li.", "The relaxed crystal is itself among the listed phases, one from OQMD.", "The magnetic order is undecided, since the lowest states are too close to rank with confidence.", "Any gap is under 0.05 eV, as the valence and conduction bands touch or nearly do.", "The run with the coupling has a gap of 0.18 eV, and the ground state has none without it, where one under 0.05 eV counts as none. The spins' common axis was held where it started, and another may be lower in energy.", "With spin–orbit coupling, Ir's spin density can point many ways within each atom, and r²SCAN has no unique form for that. The run with it takes the locally collinear form, which follows the spin's direction at each point. The gap and Ir's spin can depend strongly on that choice, and on the code. The projected form, which is our DFT code's default and takes only the spin along one axis, tends to give narrower gaps, and the multicollinear form wider ones. None is known to be the most accurate. We haven't tested this form's energies or densities of states against another code."]}, "run_times": {"relaxation_and_ground_state": ["The learned potential PET-MAD, first guess at the structure, which DFT may not use (7 atoms): 15 s on 4 vCPUs (AMD EPYC).", "Our DFT code, r²SCAN single point, 8 runs (7 atoms): from 8 s (135 k-points, spin-polarised) to 19 s (432 k-points, spin-polarised, light settings) on 4 vCPUs, summing to 1.9 min.", "Our DFT code, r²SCAN single point, 10 runs (spin-polarised): from 5 s (14 atoms, 196 k-points, light settings) to 40 s (28 atoms, 108 k-points, light settings) on 16 vCPUs, summing to 2.5 min.", "Our DFT code, r²SCAN relaxation, 2 runs (spin-polarised, 7 steps): 8 s (7 atoms, 540 k-points) and 28 s (14 atoms, 120 k-points) on 16 vCPUs.", "Our DFT code, r²SCAN single point with band energies, 3 runs (14 atoms, 576 k-points, spin-polarised): from 10 s (bands at 15 k-points) to 18 s (bands at 409 k-points) on 16 vCPUs (AMD EPYC), summing to 39 s.", "Our DFT code, r²SCAN single point with band energies (14 atoms, 150 k-points, bands at 13 k-points, with the density of states on a finer mesh, spin-polarised): 6.4 min on 4 vCPUs (Intel Xeon).", "Our DFT code, r²SCAN+SOC single point with band energies (14 atoms, 150 k-points, bands at 13 k-points, with a search for the band edges over many further k-points, with the density of states on a finer mesh): 20 min on 4 vCPUs (Intel Xeon).", "Together these used 2.9 vCPU-hours."]}}